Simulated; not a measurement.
{"formula": "Cs3AuTe2", "space_group": "R-3c", "property": "lattice thermal conductivity", "of": {"temperature_K": 300}, "method": {"name": "the phonons' Boltzmann equation with three-phonon, four-phonon and isotope scattering, and wave-like tunnelling between branches, on forces from r²SCAN+rVV10", "program": "The DFT code, phono3py 4.13 and FourPhonon 1.3, with our own scripts for the force constants", "known_error": "In our tests near 300 K, some in PBEsol, crystals that were too anharmonic for this method or had imaginary modes came out at 0.3 to 4 times the measured value."}, "notes": ["The crystal is taken as perfectly ordered, and any mixing of its elements on one kind of site, as in a solid solution, would usually lower the conductivity, and greatly if their masses differ widely.", "Wavevectors q are in the reciprocal axes of the conventional cell.", "The values leave out spin–orbit coupling.", "The remaining notes are on the crystal's structure and ground state.", "The gap in r²SCAN+rVV10 is typically 20 to 30% too narrow, by our tests.", "With spin–orbit coupling a gap in r²SCAN+rVV10 is usually too narrow, so it needn't be nearer the real one than the gap without."], "caution": "Some of these results are doubtful; see the notes after them.", "structure": {"cell": {"a": 10.362, "c": 19.61}, "sites": [["Cs", "18e", 0.2979, 0, 0.25], ["Au", "6b", 0, 0, 0], ["Te", "12c", 0, 0, 0.1325]], "relaxed_in": "r²SCAN+rVV10", "starting_structure": "a guess, made by putting other elements into another crystal's structure, and relaxing or resizing it with learned potentials"}, "values": {"conductivity_W_per_m_K": null}, "ground_state": {"method": "r²SCAN+rVV10", "program": "dft", "energy_above_hull_meV_per_atom": 0, "magnetic_order": "none"}, "notes_on_the_results": {"notes": ["The conductivity isn't settled, since in displacements as large as thermal motion's at 300 K the cubic forces are 31.3% of the harmonic ones, and we trust force constants of the lattice at rest only up to 30%. Its phonons' widths are on average 7.3% of their frequencies. The fitted force constants give no imaginary phonon.", "The solution itself came to 0.34 W/(m K), as a mean over directions. That and the figures below may be far off, and count as no values. In our tests, crystals that were too anharmonic mostly came out at 0.4 to 0.9 times their measured conductivities, but CuI at 4 times. The force constants were fitted to the forces in 90 randomly displaced supercells, with Born charges found by perturbation theory with r²SCAN.", "By direction, the solution came to 0.33 W/(m K) in the plane of a and b, and 0.37 along c.", "The heat capacity is 0.81 MJ/(m³ K). In displacements as large as classical thermal motion's, the cubic forces are 31% of the harmonic ones. The strongest bonds set that figure, which says little of a loosely held atom. Over all the modes, most of which carry little heat, the phonons' widths are on average 7.3% of their frequencies. Four-phonon collisions make 25% of the scattering of those that carry the heat.", "Half of the heat is carried by phonons below 14 cm⁻¹, and nine tenths below 39, in a spectrum that reaches 198 and whose widest gap runs from 100 to 148. Half is carried by free paths of over 7.9 nm, in modes that hold 1.8% of the heat capacity. Half is carried by phonons that are faster than 0.91 km/s, and half by those that live longer than 7.6 ps. These medians follow whichever modes still carry the heat, so more scattering can raise them.", "By frequency, in steps of 10 cm⁻¹ from zero, the shares of the heat are 26, 41, 17, 7, 3, 2 and 2%, with 3% above 70. By branch, counted from the lowest at each wavevector, the first 6 carry 14, 26, 25, 4, 6 and 7%, and the other 30 together 18%.", "These are the 8 modes with the largest shares of the heat on this mesh of 735 wavevectors, each with its number of equivalent wavevectors, its frequency, speed and lifetime, and their joint share: branch 3 at q = (1/7, 0, 0), ×6, 11 cm⁻¹, 2.0 km/s, 34 ps, 5.9%; branch 2 at q = (1/7, 0, 0), ×6, 5 cm⁻¹, 0.89 km/s, 120 ps, 4.1%; branch 3 at q = (0, 0, 1/5), ×2, 6 cm⁻¹, 1.8 km/s, 120 ps, 3.7%; branch 3 at q = (1/7, 0, 1/5), ×6, 12 cm⁻¹, 1.8 km/s, 22 ps, 2.6%; branch 3 at q = (0, 1/7, 1/5), ×6, 12 cm⁻¹, 1.9 km/s, 21 ps, 2.5%; branch 2 at q = (0, 1/7, 1/5), ×6, 5 cm⁻¹, 1.1 km/s, 54 ps, 2.4%; branch 2 at q = (1/7, 0, 1/5), ×6, 6 cm⁻¹, 1.1 km/s, 54 ps, 2.3%; branch 2 at q = (1/7, 1/7, 2/5), ×12, 10 cm⁻¹, 1.0 km/s, 23 ps, 1.2%. The modes nearest Γ also stand for the longer waves that the mesh misses, so their shares, and those of the lowest frequencies, depend on the mesh. The four-phonon rates are sampled at random, so the lifetime and share of a mode that is scattered mostly that way can be far off.", "It would be 29% higher without four-phonon scattering, the same with one isotope of each element, and 2% lower by relaxation times, which treat every collision as resisting the flow. Tunnelling between modes gives 24% of it, or 0.08 W/(m K), which is left out of the shares of the heat above. Our own correction for the longest sound waves, which phono3py's mesh samples poorly, gives 8% of the conductivity. In grains of 100 nm, whose walls scatter every phonon, it is 0.30 W/(m K), or 88% as much. That includes 0.08 W/(m K) of tunnelling, which was calculated again with the walls' scattering added to the modes' widths. Of the heat in those grains, tunnelling aside, half is carried below 17 cm⁻¹ and nine tenths below 44, and the lowest three branches carry 59%. With tunnelling, the conductivity within such a grain is 0.28 W/(m K) along a, 0.28 along b and 0.32 along c. Tunnelling isn't calculated again for the mean values without four-phonon scattering and with one isotope of each element, but is held at 0.08 W/(m K).", "By the fitted force constants, the lowest optical mode at Γ is 31 cm⁻¹, with 89% of its kinetic energy on Cs and 11% on Te; and the lowest mode of the waves that double the cell, at q = (0, 1/2, 1), is 12 cm⁻¹, moving the atoms mostly along c, with 40% of its kinetic energy on Cs, 34% on Te and 26% on Au. Under 40 cm⁻¹ the fit can be off by tens of cm⁻¹, and can hide a weak instability. A mode can be low because its atoms are heavy, so these shares needn't show which atom is held most loosely.", "At 300 K its phonons are strongly damped. Heat then also shifts their frequencies, which is left out, and can change the value by a third or more.", "A separate calculation of its harmonic spectrum, by frozen waves, found no imaginary mode at its own wavevectors."]}, "run_times": {"this_property": ["Drawing of randomly displaced supercells: 1 s on 4 vCPUs (AMD EPYC).", "r²SCAN+rVV10 single point, 94 runs: from 9 s (36 atoms, 4 k-points) to 63 s (48 atoms, 4 k-points) on 16 vCPUs, summing to 41 min.", "r²SCAN DFPT permittivity and Born charges with their ground state (12 atoms, 3×3×3 k-mesh, further k-points of its own for the field's response): 47 s on 16 vCPUs (Intel Xeon).", "phono3py and FourPhonon, phonon Boltzmann transport with three-phonon scattering and randomly sampled four-phonon processes, after a fit of force constants to given forces (12 atoms, 735 three-phonon q-points): 3.6 min on 16 vCPUs (AMD EPYC).", "Together these used 12 vCPU-hours."]}}